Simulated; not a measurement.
{"formula": "Mn2Al3Si3O11(OH)3", "space_group": "P2_1/m", "property": "relaxed structure and ground state", "method": {"name": "rVV10", "program": "VASP 6.6.1", "in_general": "The crystal is relaxed with density functional theory in VASP, a plane-wave PAW code, using rVV10, a nonlocal van der Waals functional, with spin. DFT starts from a learned potential's guess (PET-MAD or PET-OMat) where that lies near the starting structure, and from the starting structure too where the guess goes far. A few collinear magnetic orders are tried wherever a moment survives, and the relaxation keeps the starting symmetry unless such an order lowers it. All this is at 0 K, for perfectly ordered crystals, without zero-point energy, spin–orbit coupling or a Hubbard U. VASP gives the energies, forces and stresses, and our own optimiser moves the atoms and the cell, with the stress corrected for the finite cutoff.", "caveats": ["This functional's exchange is a GGA's, which makes a magnetic insulator's gap far too narrow, or closes it. In our test rev-vdW-DF2 gave NiCl₂ 1.0 eV, where HSE06 gave 4.2.", "This is ideal sursassite. The mineral also holds some Ca, Mg and Fe."]}, "notes": ["This functional's exchange is a GGA's, which makes a magnetic insulator's gap far too narrow, or closes it. In our test rev-vdW-DF2 gave NiCl₂ 1.0 eV, where HSE06 gave 4.2."], "values": {"volume_Å3_per_atom": 9.39, "density_g_per_cm3": 3.55, "formation_energy_eV_per_atom": -2.442, "band_gap_eV": 2.2, "least_direct_gap_eV": 2.2, "magnetic_order": "antiferromagnetic", "net_spin_moment_μB_per_formula_unit": 0.0, "largest_atomic_spin_moment_μB": 4.17}, "structure": {"cell": {"a": 8.736, "b": 5.816, "c": 9.778, "beta": 109.14}, "sites": [["Mn", "2e", 0.2485, 0.25, 0.3273], ["Mn", "2e", 0.334, 0.25, 0.6882], ["Al", "2a", 0, 0, 0], ["Al", "2b", 0.5, 0, 0], ["Al", "2c", 0, 0, 0.5], ["H", "2e", 0.0537, 0.25, 0.7327], ["H", "2e", 0.2079, 0.25, 0.9679], ["H", "2e", 0.4466, 0.25, 0.1758], ["Si", "2e", 0.6556, 0.25, 0.4876], ["Si", "2e", 0.7061, 0.25, 0.8047], ["Si", "2e", 0.8075, 0.25, 0.1946], ["O", "2e", 0.0594, 0.25, 0.6315], ["O", "2e", 0.088, 0.25, 0.9234], ["O", "2e", 0.4118, 0.25, 0.0667], ["O", "2e", 0.4923, 0.25, 0.3501], ["O", "2e", 0.5709, 0.25, 0.8924], ["O", "2e", 0.5889, 0.25, 0.6313], ["O", "2e", 0.9128, 0.25, 0.0823], ["O", "2e", 0.9501, 0.25, 0.3607], ["O", "4f", 0.1856, 0.5159, 0.169], ["O", "4f", 0.229, 0.5129, 0.5003], ["O", "4f", 0.3084, 0.5218, 0.8319]], "relaxed_in": "rVV10", "starting_structure": "a measured one from the Crystallography Open Database", "before_relaxation": {"space_group": "P2_1/m", "cell": {"a": 8.709, "b": 5.794, "c": 9.779, "beta": 108.95}, "sites": [["Mn", "2e", 0.2283, 0.25, 0.3252], ["Mn", "2e", 0.33, 0.25, 0.6869], ["Al", "2a", 0, 0, 0], ["Al", "2b", 0.5, 0, 0], ["Al", "2c", 0, 0, 0.5], ["H", "2e", 0.06, 0.25, 0.731], ["H", "2e", 0.2068, 0.25, 0.966], ["H", "2e", 0.44, 0.25, 0.176], ["Si", "2e", 0.6545, 0.25, 0.4941], ["Si", "2e", 0.7065, 0.25, 0.8067], ["Si", "2e", 0.8072, 0.25, 0.1917], ["O", "2e", 0.0627, 0.25, 0.631], ["O", "2e", 0.0879, 0.25, 0.9272], ["O", "2e", 0.4152, 0.25, 0.0706], ["O", "2e", 0.4888, 0.25, 0.3565], ["O", "2e", 0.5714, 0.25, 0.8935], ["O", "2e", 0.5893, 0.25, 0.6366], ["O", "2e", 0.9141, 0.25, 0.0807], ["O", "2e", 0.9487, 0.25, 0.3515], ["O", "4f", 0.1858, 0.5177, 0.1668], ["O", "4f", 0.2399, 0.5132, 0.4995], ["O", "4f", 0.3093, 0.5246, 0.837]]}}, "measured": ["The calculation began from the structure of COD 9013690 (Nagashima et al., American Mineralogist, 2009, doi:10.2138/am.2009.3223)."], "notes_on_the_results": {"notes": ["Relaxed Mn₂Al₃Si₃O₁₁(OH)₃: space group P2_1/m, 50 atoms in the primitive cell, 9.39 Å³ per atom, 3.55 g/cm³", "Neighbours: Mn1 has 6 O (5 at 2.07 to 2.33 and 1 at 2.73 Å) [MnO₆ octahedron, uneven bonds, angles 67 to 104°; 3 more O at 3.12 to 3.20 Å]. Mn2 has 7 O at 2.17 to 2.47 Å. Al1 and Al2 have 6 O at 1.86 to 2.01 Å [AlO₆ octahedron, angles 82 to 98°]. Al3 has 6 O (2 at 1.90, 2 at 1.94 and 2 at 2.00 Å) [AlO₆ octahedron, angles 81 to 99°]. H1 has 1 O at 1.01 Å, and faces 1 O at 1.79 Å (O–H···O 168°). H2 and H3 have 1 O at 0.99 to 1.01 Å, and face 1 O at 1.62 to 1.73 Å (O–H···O 173 to 177°). Si1, Si2 and Si3 have 4 O at 1.61 to 1.69 Å [SiO₄ tetrahedron, angles 103 to 114°]. O1 has 1 H at 1.01 Å, 2 Al at 1.90 Å (Al–O–Al 100°) and 1 Mn at 2.28 Å. O2 and O3 have 1 H at 0.99 to 1.01 Å and 2 Al at 1.86 to 1.91 Å (Al–O–Al 99 to 103°). O4 has 1 Si at 1.61 Å and 1 Mn at 2.07 Å (Si–O–Mn 134°). O5 has 1 Si at 1.67 Å, 2 Al at 2.01 Å and 1 Mn at 2.36 Å. O6 has 2 Si at 1.67 and 1.69 Å (126° apart) and 1 Mn at 2.47 Å. O7 has 1 Si at 1.65 Å and 2 Al at 1.93 Å. O8 has 1 Si at 1.69 Å, 2 Al at 1.94 Å and 1 Mn at 2.73 Å. O9 and O11 have 1 Si at 1.63 to 1.64 Å, 1 Al at 1.90 to 1.93 Å (Si–O–Al 118 to 120°) and 1 Mn at 2.13 to 2.17 Å. O10 has 1 Si at 1.69 Å, 1 Al at 2.00 Å (Si–O–Al 127°) and 2 Mn at 2.33 Å. The shortest Al–Al distance is 2.91 Å, Si–Si 2.99 Å, Al–Si 3.02 Å, Mn–Si 3.07 Å, Mn–Al 3.24 Å and Mn–Mn 3.36 Å.", "Formation energy: −2.442 eV per atom, from antiferromagnetic γ-Mn (space group I4/mmm, not its usual form), fcc Al (space group Fm-3m), H₂ molecules, Si (space group Fd-3m) and O₂ molecules.", "Magnetism: antiferromagnetic, with no net moment. Spins are opposed in all of the Mn1–Mn2 pairs at 3.36 Å and in none at 4.71 Å. The spins form alternating (001) layers, 3.3 to 5.9 Å apart. The moments within atomic spheres, whose radii are about 0.4 of each atom's shortest bond and so grow with it, are Mn1 ±4.04, Mn2 ±4.17, O4 ±0.05, O9 ±0.03, O11 ±0.04 μB. A doubled cell would be over our limit of 80 atoms, so spins that are one cell apart were parallel in every start.", "This is the lowest state found from four collinear starts. On the structure relaxed from parallel spins, rougher runs with fewer k-points give the states these energies in meV per Mn, by the share of Mn1–Mn2 pairs that are opposed: this order (all at 3.36 Å and none at 4.71 Å), −11.2; all at 3.36 Å and all at 4.71 Å, −9.4; none at 3.36 Å and all at 4.71 Å, −4.9; parallel, 0. With the full k-points, and relaxed only where that promised a gain, this state lies 11.2 meV per Mn below parallel spins. Relaxing this order promised next to no gain, so its structure is the one to which the parallel start relaxed.", "Band gap (rVV10): 2.20 eV, direct, at the zone-boundary point k = (0.5, 0, 0). The conduction bands are as low at the zone-boundary point k = (0, 0, 0.5), to within 0.01 eV. Here k is in the reciprocal axes of the conventional cell."]}, "run_times": {"this_calculation": ["The learned potential PET-OMat, first guess at the structure, which DFT may not use (50 atoms): 17 s on 4 vCPUs (AMD EPYC).", "VASP, rVV10 single point, 8 runs (50 atoms, spin-polarised): from 2.6 min (12 k-points, light settings) to 13 min (50 k-points) on 32 vCPUs, summing to 46 min.", "The learned potential PET-OMat, finite-difference Hessian to precondition DFT's relaxation (50 atoms): 22 s on 4 vCPUs (AMD EPYC).", "VASP, rVV10 relaxation (50 atoms, 12 k-points, spin-polarised, 4 steps): 18 min on 32 vCPUs (AMD EPYC).", "VASP, rVV10 single point with band energies (50 atoms, 50 k-points, bands at 108 k-points, spin-polarised): 55 min on 32 vCPUs (AMD EPYC).", "Together these used 63 vCPU-hours."]}}